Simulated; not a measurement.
{"formula": "Y7Pd2Pt2", "space_group": "Imm2", "property": "Bader charges", "method": {"name": "r²SCAN, with Bader's analysis of the density", "program": "our DFT code", "known_error": "In our tests on over 100 crystals, our DFT code's and VASP's mean charges of an element differed by 0.01 e in the median, and by about 0.3 e at most, in perchlorates, where our DFT code's match a calculation with all the electrons."}, "notes": ["Sites are numbered by element in the order of the structure's list, and are given only where an element's atoms differ by 0.05 e or more.", "A Bader charge is not an oxidation state: in a salt it's usually smaller, and in an alloy it also counts how the atoms share the space.", "Our own script averages the atoms' charges, and gives any maximum of the density on a bond between two like atoms of a non-metal or metalloid to those atoms.", "Electrons between the atoms, as in an electride, count as an atom's unless the density has a maximum there.", "The values leave out spin–orbit coupling."], "caution": "The crystal's structure or ground state is in some doubt; see the notes after the results.", "structure": {"cell": {"a": 3.814, "b": 15.47, "c": 9.553}, "sites": [["Y", "2a", 0, 0, 0], ["Y", "4d", 0, 0.1149, 0.3807], ["Y", "4d", 0, 0.3056, 0.5884], ["Y", "4d", 0, 0.3772, 0.2307], ["Pd", "2a", 0, 0, 0.6247], ["Pd", "2b", 0, 0.5, 0.7219], ["Pt", "4d", 0, 0.2402, 0.8801]], "relaxed_in": "r²SCAN", "starting_structure": "a calculated one from the Alexandria database"}, "values": {"mean_charges_e": {"Y": 1.44, "Pd": -2.24, "Pt": -2.81}, "charges_of_unlike_sites_e": {"Y1": 1.22, "Y2": 1.56, "Y3": 1.41, "Y4": 1.47, "Pd1": -2.2, "Pd2": -2.29}, "mean_basin_volumes_Å3": {"Y": 18.9, "Pd": 35.7, "Pt": 38.9}}, "ground_state": {"method": "r²SCAN", "program": "our DFT code", "energy_above_hull_meV_per_atom": 49, "magnetic_order": "antiferromagnetic", "kind_of_order_is_decided_in_this_method": false}, "notes_on_the_results": {"notes": ["The remaining notes are on the crystal's structure and ground state.", "The magnetic order is undecided, since the lowest states are too close to rank with confidence. DFT often gives a metal weak moments that the real one lacks, so this one's may not be real."]}, "run_times": {"this_property": ["Our DFT code, r²SCAN single point with Bader charges (22 atoms, 160 k-points, spin-polarised): 4.5 min on 16 vCPUs (AMD EPYC)."]}}